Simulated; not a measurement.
{"material": "amorphous Ti₀.₇Al₀.₃O₁.₈₅ on Si₃Ge", "family": "amorphous insulators on silicon, germanium and other cubic channels", "design": {"channel": "Si3Ge", "host": "Ti", "guest": "Al", "share": 0.3, "nitrogen": 0}, "what": "one periodic stack of amorphous Ti₀.₇Al₀.₃O₁.₈₅ and Si₃Ge(001), with two interfaces", "formula": "Al12Ti28Ge24O90Si64", "method": "A stack is periodic, with two abrupt interfaces on Si₃Ge(001), and has no native oxide, interlayer, hydrogen or fixed charge. The insulator has just enough extra anions to take the electrons of the faces' cut bonds. The channel is an unstrained, ordered cell of eight atoms, and not a random alloy. The insulator was melted and quenched between the faces by the learned potential PET-MAD, with every mass set to 25 u, under restraints that keep the channel whole, its back bonds free of anions, the anions apart and the film unpolarised. Then r²SCAN relaxed it for up to about eight steps at one k-point, with the channel's inner planes held, and lined up the two sides by the potentials at their atoms. The insulator's edges are medians over 6 cells of the glass alone, which PET-MAD quenched and r²SCAN relaxed. They are from PBE0 with 1/ε∞ of exact exchange, in one snapshot of PET-MAD's zero-point and 300 K vibrations. The channel's edges are HSE06's at r²SCAN's lattice, with the valence edge raised as spin–orbit coupling raises r²SCAN's. The code is our DFT code, but for the channel's lattice and spin–orbit shift and the glass's ε∞, which are VASP's.", "check_against_measurements": {"summary": "This method failed its check, against internal photoemission from one group on 12 channels and photoemission from seven groups on silicon. Between channels, a change in the insulator's conduction edge over the channel's valence edge was 0.68 eV off (root mean square), where 0.5 was allowed and predicting no change gives 0.70. A change of insulator was 0.69 eV off for electrons, against 0.64, and 0.87 for holes, against 0.92. Without silica, both were about twice as far off as predicting no change. Against internal photoemission, the conduction edges of insulators other than silica lay 0.5 eV too low on silicon, on average, and 0.5 eV too high on germanium. Barriers for holes were 0.7 eV too high on average, and Al₂O₃'s and HfO₂'s on silicon 0.9 to 2.3 eV too high. Nine of the alloy channels weren't compared, SiGe among them. The channel's gap, which the barrier for electrons subtracts, is unchecked, as are the density, the permittivity and the bonds.", "properties": {}}, "caveats": ["The potential feels no long-range field, and it sets where the ions near the interface end up, and so the interface's dipole. Melting eight pairs again in r²SCAN moved their mean barriers by up to 0.7 eV, and the standard errors leave that out.", "A stack has a gap if r²SCAN gives it over 0.3 eV at its one k-point. The others are averaged in, and the mean is unsound if they are the majority.", "By our own rule, a cell is partly crystallised if its cations' strongest Bragg peak is over half a perfect crystal's. Glassy ones have 0.15 to 0.4 of it, and some lie between.", "The hybrid's gaps of these glasses can miss those of real films by about 2 eV either way. Silica's is 9.9 eV against a measured 8.9 (Afanas'ev and Stesmans, 2000)."], "against_photoemission": "This very pair wasn't compared. In the check's TiO₂ on Si, the barrier for holes is 1.13 eV above one group's measured value. This design may miss by another amount.", "this_stack": {"electron_barrier_ev": null, "hole_barrier_ev": null, "r2scan_gap_at_one_k_point_ev": 0.068}, "mean_of_all_stacks": {"electron_barrier_ev": null, "hole_barrier_ev": null, "percent_with_a_gap": 20.0}, "partly_crystallised": false, "strongest_bragg_peak_of_the_cations": 0.228, "mean_atom_of_the_channel_faces": {"bonds_to_insulator_anions": 2.062, "bonds_to_insulator_cations": 0.0, "bonds_along_the_face": 0.0, "share_with_under_four_bonds": 0.0}, "largest_force_left_ev_angstrom": 0.113, "quench_ps": 14.1, "structure_from_learned_potential": {"lattice_angstrom": [[10.99, 0.0, 0.0], [0.0, 10.99, 0.0], [0.0, 0.0, 29.695]], "sites_fractional": [["Si", 0.963, 0.983, 0.4668], ["Si", 0.273, 0.2669, 0.4686], ["Si", 0.0084, 0.5168, 0.4657], ["Si", 0.2223, 0.716, 0.4637], ["Si", 0.5296, 0.0332, 0.4594], ["Si", 0.7277, 0.2436, 0.4667], ["Si", 0.4622, 0.4896, 0.464], ["Si", 0.7649, 0.7715, 0.4599], ["Ge", 0.1191, 0.3671, 0.4223], ["Si", 0.3778, 0.1341, 0.4178], ["Ge", 0.1185, 0.8768, 0.423], ["Si", 0.3659, 0.6255, 0.4143], ["Ge", 0.6176, 0.3823, 0.4206], ["Si", 0.8709, 0.1325, 0.4196], ["Ge", 0.6226, 0.878, 0.4151], ["Si", 0.8767, 0.6281, 0.4171], ["Si", 0.9987, 0.2482, 0.3721], ["Ge", 0.2502, 0.0008, 0.3734], ["Si", 0.0015, 0.7518, 0.371], ["Ge", 0.2432, 0.4933, 0.3703], ["Si", 0.5006, 0.2539, 0.3705], ["Ge", 0.7529, 0.0047, 0.3696], ["Si", 0.497, 0.749, 0.3704], ["Ge", 0.7492, 0.502, 0.3716], ["Si", 0.1236, 0.1264, 0.3238], ["Si", 0.3764, 0.3736, 0.3238], ["Si", 0.1236, 0.6264, 0.3238], ["Si", 0.3764, 0.8736, 0.3238], ["Si", 0.6236, 0.1264, 0.3238], ["Si", 0.8764, 0.3736, 0.3238], ["Si", 0.6236, 0.6264, 0.3238], ["Si", 0.8764, 0.8736, 0.3238], ["Si", 0.9986, 0.0014, 0.2786], ["Si", 0.2514, 0.2486, 0.2786], ["Si", 0.9986, 0.5014, 0.2786], ["Si", 0.2514, 0.7486, 0.2786], ["Si", 0.4986, 0.0014, 0.2786], ["Si", 0.7514, 0.2486, 0.2786], ["Si", 0.4986, 0.5014, 0.2786], ["Si", 0.7514, 0.7486, 0.2786], ["Ge", 0.1236, 0.3736, 0.2323], ["Si", 0.3764, 0.1264, 0.2323], ["Ge", 0.1236, 0.8736, 0.2323], ["Si", 0.3764, 0.6264, 0.2323], ["Ge", 0.6236, 0.3736, 0.2323], ["Si", 0.8764, 0.1264, 0.2323], ["Ge", 0.6236, 0.8736, 0.2323], ["Si", 0.8764, 0.6264, 0.2323], ["Si", 0.9986, 0.2486, 0.185], ["Ge", 0.2514, 0.0014, 0.185], ["Si", 0.9986, 0.7486, 0.185], ["Ge", 0.2514, 0.5014, 0.185], ["Si", 0.4986, 0.2486, 0.185], ["Ge", 0.7514, 0.0014, 0.185], ["Si", 0.4986, 0.7486, 0.185], ["Ge", 0.7514, 0.5014, 0.185], ["Si", 0.1236, 0.1264, 0.1388], ["Si", 0.3764, 0.3736, 0.1388], ["Si", 0.1236, 0.6264, 0.1388], ["Si", 0.3764, 0.8736, 0.1388], ["Si", 0.6236, 0.1264, 0.1388], ["Si", 0.8764, 0.3736, 0.1388], ["Si", 0.6236, 0.6264, 0.1388], ["Si", 0.8764, 0.8736, 0.1388], ["Si", 0.0027, 0.9982, 0.0917], ["Si", 0.2537, 0.2466, 0.093], ["Si", 0.0049, 0.4948, 0.0957], ["Si", 0.2536, 0.745, 0.0932], ["Si", 0.4993, 0.0029, 0.0944], ["Si", 0.7561, 0.2432, 0.0903], ["Si", 0.5036, 0.4971, 0.0903], ["Si", 0.7516, 0.7449, 0.0935], ["Ge", 0.1047, 0.3476, 0.0493], ["Si", 0.3815, 0.1265, 0.0458], ["Ge", 0.1243, 0.8666, 0.0457], ["Si", 0.3693, 0.6161, 0.0456], ["Ge", 0.6304, 0.3659, 0.0411], ["Si", 0.8834, 0.1148, 0.042], ["Ge", 0.621, 0.8707, 0.0504], ["Si", 0.8801, 0.6163, 0.0505], ["Si", 0.9775, 0.2168, 0.9812], ["Ge", 0.277, 0.977, 0.9989], ["Si", 0.012, 0.7203, 0.0038], ["Ge", 0.2112, 0.4984, 0.0028], ["Si", 0.5266, 0.2158, 0.9964], ["Ge", 0.7349, 0.9908, 0.993], ["Si", 0.4785, 0.7656, 0.0068], ["Ge", 0.8075, 0.4589, 0.9987], ["O", 0.9515, 0.4728, 0.5129], ["O", 0.5511, 0.4709, 0.9431], ["O", 0.368, 0.3798, 0.4774], ["Ti", 0.094, 0.4277, 0.725], ["O", 0.2107, 0.0665, 0.6957], ["O", 0.7036, 0.3302, 0.6733], ["O", 0.3436, 0.159, 0.7748], ["O", 0.4487, 0.4406, 0.664], ["Ti", 0.5014, 0.3663, 0.9034], ["O", 0.9366, 0.9081, 0.597], ["O", 0.2796, 0.2438, 0.892], ["O", 0.9207, 0.6471, 0.6363], ["Al", 0.7245, 0.1438, 0.8022], ["O", 0.6386, 0.0868, 0.8477], ["Ti", 0.9806, 0.8043, 0.643], ["O", 0.0023, 0.0396, 0.5145], ["O", 0.8921, 0.4571, 0.6965], ["O", 0.1051, 0.6153, 0.9859], ["O", 0.5222, 0.9906, 0.7322], ["O", 0.2898, 0.9153, 0.7486], ["O", 0.5731, 0.7171, 0.9702], ["O", 0.6667, 0.844, 0.834], ["O", 0.29, 0.7312, 0.5121], ["O", 0.2088, 0.4649, 0.8295], ["O", 0.2974, 0.2496, 0.6152], ["Ti", 0.0299, 0.4791, 0.8292], ["O", 0.8093, 0.326, 0.8974], ["Ti", 0.4661, 0.9484, 0.5647], ["O", 0.1124, 0.8187, 0.7835], ["O", 0.4227, 0.2169, 0.6981], ["O", 0.8189, 0.8903, 0.671], ["Ti", 0.2301, 0.6529, 0.6472], ["O", 0.9125, 0.1484, 0.9374], ["O", 0.9582, 0.7725, 0.9568], ["O", 0.483, 0.5605, 0.5121], ["O", 0.2395, 0.4497, 0.947], ["O", 0.7227, 0.0974, 0.6634], ["Ti", 0.7524, 0.9513, 0.615], ["Ti", 0.1074, 0.1585, 0.6598], ["O", 0.0584, 0.0481, 0.7756], ["Al", 0.6014, 0.4274, 0.7952], ["O", 0.7632, 0.3075, 0.5139], ["O", 0.115, 0.6177, 0.475], ["Al", 0.9684, 0.0505, 0.5707], ["O", 0.8564, 0.4898, 0.8325], ["O", 0.7472, 0.0141, 0.7633], ["O", 0.6461, 0.7596, 0.7383], ["Ti", 0.9317, 0.2229, 0.8832], ["O", 0.9276, 0.3589, 0.9811], ["Al", 0.3231, 0.875, 0.9045], ["O", 0.2956, 0.6458, 0.7711], ["O", 0.0325, 0.336, 0.7773], ["Ti", 0.3566, 0.5388, 0.8127], ["O", 0.7173, 0.9522, 0.934], ["Al", 0.1855, 0.1351, 0.9169], ["O", 0.6899, 0.5939, 0.6709], ["O", 0.9765, 0.073, 0.677], ["Ti", 0.826, 0.5142, 0.6417], ["Ti", 0.3031, 0.7968, 0.7968], ["O", 0.7038, 0.494, 0.7537], ["O", 0.1248, 0.5943, 0.6942], ["Ti", 0.5147, 0.5878, 0.6556], ["O", 0.4461, 0.4007, 0.7816], ["Ti", 0.0947, 0.9555, 0.8353], ["O", 0.5309, 0.5863, 0.5969], ["Ti", 0.825, 0.0389, 0.7043], ["O", 0.3856, 0.8599, 0.9809], ["Al", 0.2436, 0.1536, 0.5707], ["O", 0.2113, 0.7682, 0.9196], ["O", 0.5735, 0.2542, 0.6048], ["Ti", 0.7606, 0.4734, 0.8793], ["Ti", 0.0429, 0.7011, 0.7424], ["O", 0.6976, 0.7101, 0.5029], ["Al", 0.3665, 0.3, 0.748], ["O", 0.5954, 0.9924, 0.5992], ["O", 0.4813, 0.2426, 0.9455], ["O", 0.8616, 0.8758, 0.4772], ["O", 0.3282, 0.0214, 0.5795], ["O", 0.3871, 0.4532, 0.8745], ["Ti", 0.3839, 0.6471, 0.5521], ["O", 0.0942, 0.1285, 0.5952], ["O", 0.7614, 0.5486, 0.5737], ["Ti", 0.6318, 0.9509, 0.8816], ["O", 0.0819, 0.0923, 0.8728], ["O", 0.876, 0.1686, 0.8251], ["Ti", 0.7759, 0.3488, 0.7257], ["O", 0.2386, 0.21, 0.5167], ["O", 0.1195, 0.1952, 0.9665], ["O", 0.4684, 0.8309, 0.7962], ["O", 0.6329, 0.1311, 0.4763], ["O", 0.8426, 0.3582, 0.6029], ["Ti", 0.0588, 0.733, 0.9076], ["Al", 0.8321, 0.4216, 0.5457], ["Ti", 0.5367, 0.719, 0.8445], ["O", 0.2764, 0.5838, 0.594], ["O", 0.0523, 0.8443, 0.701], ["O", 0.3649, 0.6896, 0.8494], ["O", 0.8192, 0.1035, 0.5866], ["Al", 0.9776, 0.1881, 0.778], ["O", 0.0784, 0.3061, 0.6805], ["Al", 0.6339, 0.6063, 0.9399], ["O", 0.2533, 0.9116, 0.8482], ["Ti", 0.6135, 0.891, 0.7687], ["O", 0.6513, 0.635, 0.8829], ["O", 0.7805, 0.5381, 0.9452], ["Ti", 0.3735, 0.059, 0.7298], ["Ti", 0.7288, 0.2316, 0.62], ["O", 0.0507, 0.3422, 0.875], ["O", 0.0079, 0.8514, 0.8673], ["O", 0.0518, 0.5559, 0.774], ["O", 0.6189, 0.3944, 0.8558], ["Ti", 0.6566, 0.6772, 0.561], ["O", 0.268, 0.0079, 0.9369], ["O", 0.2464, 0.3945, 0.7332], ["Ti", 0.4384, 0.287, 0.642], ["O", 0.4825, 0.8727, 0.8909], ["O", 0.4804, 0.78, 0.565], ["Al", 0.7402, 0.6355, 0.7282], ["O", 0.4783, 0.9758, 0.5054], ["O", 0.6732, 0.2813, 0.7767], ["Al", 0.1348, 0.9519, 0.734], ["O", 0.6318, 0.1164, 0.993], ["O", 0.5386, 0.5855, 0.8088], ["O", 0.8653, 0.2013, 0.7348], ["O", 0.7224, 0.7952, 0.5922], ["O", 0.1391, 0.7759, 0.6258], ["O", 0.3848, 0.6878, 0.6679], ["O", 0.0456, 0.591, 0.8752], ["Ti", 0.2246, 0.3945, 0.8904], ["O", 0.8845, 0.6967, 0.738]]}, "structure_after_r2scan": {"lattice_angstrom": [[10.99, 0.0, 0.0], [0.0, 10.99, 0.0], [0.0, 0.0, 29.695]], "sites_fractional": [["Si", 0.9629, 0.9845, 0.466], ["Si", 0.2732, 0.2651, 0.4674], ["Si", 0.0084, 0.5191, 0.4657], ["Si", 0.2217, 0.7163, 0.4628], ["Si", 0.5288, 0.0353, 0.4585], ["Si", 0.7268, 0.2443, 0.4662], ["Si", 0.4592, 0.4889, 0.4627], ["Si", 0.7671, 0.7727, 0.4597], ["Ge", 0.1167, 0.3665, 0.423], ["Si", 0.3774, 0.1341, 0.4169], ["Ge", 0.1189, 0.8783, 0.4233], ["Si", 0.3646, 0.6261, 0.4139], ["Ge", 0.6176, 0.3842, 0.4205], ["Si", 0.8701, 0.1333, 0.4196], ["Ge", 0.6206, 0.8768, 0.416], ["Si", 0.877, 0.6287, 0.4171], ["Si", 0.998, 0.2478, 0.3717], ["Ge", 0.2503, 0.0005, 0.3727], ["Si", 0.0019, 0.7521, 0.3711], ["Ge", 0.242, 0.4921, 0.3704], ["Si", 0.5009, 0.2546, 0.3702], ["Ge", 0.752, 0.0039, 0.3699], ["Si", 0.4966, 0.7486, 0.3702], ["Ge", 0.7501, 0.5028, 0.3712], ["Si", 0.1236, 0.1264, 0.3238], ["Si", 0.3764, 0.3736, 0.3238], ["Si", 0.1236, 0.6264, 0.3238], ["Si", 0.3764, 0.8736, 0.3238], ["Si", 0.6236, 0.1264, 0.3238], ["Si", 0.8764, 0.3736, 0.3238], ["Si", 0.6236, 0.6264, 0.3238], ["Si", 0.8764, 0.8736, 0.3238], ["Si", 0.9986, 0.0014, 0.2786], ["Si", 0.2514, 0.2486, 0.2786], ["Si", 0.9986, 0.5014, 0.2786], ["Si", 0.2514, 0.7486, 0.2786], ["Si", 0.4986, 0.0014, 0.2786], ["Si", 0.7514, 0.2486, 0.2786], ["Si", 0.4986, 0.5014, 0.2786], ["Si", 0.7514, 0.7486, 0.2786], ["Ge", 0.1236, 0.3736, 0.2323], ["Si", 0.3764, 0.1264, 0.2323], ["Ge", 0.1236, 0.8736, 0.2323], ["Si", 0.3764, 0.6264, 0.2323], ["Ge", 0.6236, 0.3736, 0.2323], ["Si", 0.8764, 0.1264, 0.2323], ["Ge", 0.6236, 0.8736, 0.2323], ["Si", 0.8764, 0.6264, 0.2323], ["Si", 0.9986, 0.2486, 0.185], ["Ge", 0.2514, 0.0014, 0.185], ["Si", 0.9986, 0.7486, 0.185], ["Ge", 0.2514, 0.5014, 0.185], ["Si", 0.4986, 0.2486, 0.185], ["Ge", 0.7514, 0.0014, 0.185], ["Si", 0.4986, 0.7486, 0.185], ["Ge", 0.7514, 0.5014, 0.185], ["Si", 0.1236, 0.1264, 0.1388], ["Si", 0.3764, 0.3736, 0.1388], ["Si", 0.1236, 0.6264, 0.1388], ["Si", 0.3764, 0.8736, 0.1388], ["Si", 0.6236, 0.1264, 0.1388], ["Si", 0.8764, 0.3736, 0.1388], ["Si", 0.6236, 0.6264, 0.1388], ["Si", 0.8764, 0.8736, 0.1388], ["Si", 0.0018, 0.9997, 0.0915], ["Si", 0.2526, 0.2486, 0.0931], ["Si", 0.005, 0.4952, 0.0953], ["Si", 0.2522, 0.7465, 0.0931], ["Si", 0.5002, 0.0025, 0.0942], ["Si", 0.7548, 0.2444, 0.09], ["Si", 0.5029, 0.4984, 0.0906], ["Si", 0.7492, 0.7468, 0.0934], ["Ge", 0.1047, 0.3482, 0.0481], ["Si", 0.3826, 0.1293, 0.0461], ["Ge", 0.1235, 0.8696, 0.0449], ["Si", 0.3678, 0.6165, 0.0457], ["Ge", 0.6288, 0.3698, 0.0405], ["Si", 0.8832, 0.1171, 0.0414], ["Ge", 0.6191, 0.8712, 0.0488], ["Si", 0.8798, 0.6198, 0.0507], ["Si", 0.9796, 0.2261, 0.984], ["Ge", 0.279, 0.9787, 0.0003], ["Si", 0.0131, 0.7209, 0.0039], ["Ge", 0.2119, 0.5008, 0.0034], ["Si", 0.5262, 0.2176, 0.9966], ["Ge", 0.7336, 0.9953, 0.9931], ["Si", 0.4744, 0.7655, 0.0068], ["Ge", 0.8055, 0.4652, 0.9993], ["O", 0.9505, 0.4749, 0.5128], ["O", 0.5496, 0.4687, 0.9412], ["O", 0.3665, 0.379, 0.4767], ["Ti", 0.0906, 0.4323, 0.7248], ["O", 0.2082, 0.0716, 0.6961], ["O", 0.7037, 0.333, 0.6737], ["O", 0.3466, 0.1634, 0.7746], ["O", 0.4437, 0.4468, 0.6637], ["Ti", 0.4952, 0.3643, 0.9026], ["O", 0.9383, 0.9121, 0.5968], ["O", 0.2804, 0.2487, 0.891], ["O", 0.9204, 0.651, 0.636], ["Al", 0.7243, 0.1486, 0.8029], ["O", 0.6357, 0.0912, 0.8475], ["Ti", 0.9812, 0.8084, 0.6429], ["O", 0.0026, 0.0417, 0.5137], ["O", 0.892, 0.461, 0.6963], ["O", 0.1051, 0.6163, 0.9858], ["O", 0.5219, 0.9943, 0.7322], ["O", 0.2904, 0.9217, 0.7492], ["O", 0.5644, 0.716, 0.9688], ["O", 0.6642, 0.8476, 0.834], ["O", 0.2913, 0.7351, 0.5114], ["O", 0.2055, 0.4695, 0.8289], ["O", 0.2977, 0.2536, 0.614], ["Ti", 0.026, 0.4854, 0.8295], ["O", 0.8017, 0.3223, 0.897], ["Ti", 0.4671, 0.9504, 0.5639], ["O", 0.1131, 0.8241, 0.7829], ["O", 0.4209, 0.222, 0.6975], ["O", 0.8215, 0.8953, 0.6709], ["Ti", 0.2312, 0.6562, 0.6463], ["O", 0.9152, 0.1542, 0.9386], ["O", 0.9582, 0.7742, 0.9567], ["O", 0.4795, 0.5586, 0.5116], ["O", 0.2392, 0.4538, 0.9463], ["O", 0.721, 0.1003, 0.6629], ["Ti", 0.7545, 0.9577, 0.6149], ["Ti", 0.1061, 0.1623, 0.6593], ["O", 0.06, 0.0537, 0.776], ["Al", 0.6006, 0.4323, 0.7947], ["O", 0.761, 0.3091, 0.5137], ["O", 0.1169, 0.6173, 0.476], ["Al", 0.9699, 0.0535, 0.5699], ["O", 0.8528, 0.4914, 0.8334], ["O", 0.745, 0.0189, 0.7638], ["O", 0.6478, 0.7642, 0.7384], ["Ti", 0.9314, 0.2258, 0.8848], ["O", 0.9202, 0.3644, 0.9788], ["Al", 0.3218, 0.8797, 0.9067], ["O", 0.2927, 0.6507, 0.7707], ["O", 0.0272, 0.3423, 0.7766], ["Ti", 0.3543, 0.5413, 0.8121], ["O", 0.7165, 0.9525, 0.9331], ["Al", 0.1876, 0.1416, 0.918], ["O", 0.6888, 0.5971, 0.6704], ["O", 0.9742, 0.0797, 0.6764], ["Ti", 0.8256, 0.5177, 0.6407], ["Ti", 0.3015, 0.8003, 0.7973], ["O", 0.7036, 0.4986, 0.7533], ["O", 0.1251, 0.5985, 0.694], ["Ti", 0.5136, 0.5926, 0.6547], ["O", 0.4454, 0.4059, 0.7802], ["Ti", 0.096, 0.9637, 0.8359], ["O", 0.5324, 0.5887, 0.5964], ["Ti", 0.8235, 0.0431, 0.7045], ["O", 0.382, 0.8599, 0.9797], ["Al", 0.2454, 0.1537, 0.5703], ["O", 0.2071, 0.7728, 0.9186], ["O", 0.5706, 0.2585, 0.6052], ["Ti", 0.7562, 0.4705, 0.8802], ["Ti", 0.0442, 0.7053, 0.7416], ["O", 0.7004, 0.7108, 0.5031], ["Al", 0.3655, 0.3044, 0.7471], ["O", 0.598, 0.9965, 0.5971], ["O", 0.4739, 0.2448, 0.9463], ["O", 0.8618, 0.8777, 0.4774], ["O", 0.3304, 0.0221, 0.5812], ["O", 0.3852, 0.4572, 0.873], ["Ti", 0.3848, 0.6497, 0.5507], ["O", 0.0961, 0.1297, 0.5949], ["O", 0.7618, 0.5503, 0.5738], ["Ti", 0.6288, 0.9552, 0.8818], ["O", 0.0847, 0.0987, 0.8732], ["O", 0.8762, 0.171, 0.8254], ["Ti", 0.7778, 0.3529, 0.726], ["O", 0.2413, 0.2067, 0.5158], ["O", 0.1195, 0.2047, 0.9657], ["O", 0.4666, 0.8333, 0.7954], ["O", 0.6321, 0.1319, 0.4761], ["O", 0.843, 0.3615, 0.6028], ["Ti", 0.0544, 0.741, 0.9068], ["Al", 0.831, 0.4227, 0.5453], ["Ti", 0.5353, 0.7216, 0.8445], ["O", 0.2773, 0.5867, 0.5936], ["O", 0.0547, 0.8507, 0.7006], ["O", 0.3629, 0.6916, 0.8487], ["O", 0.8222, 0.1076, 0.5866], ["Al", 0.977, 0.1926, 0.7786], ["O", 0.0789, 0.3115, 0.6794], ["Al", 0.6289, 0.6063, 0.9392], ["O", 0.2531, 0.9158, 0.8487], ["Ti", 0.6127, 0.894, 0.7693], ["O", 0.6451, 0.6373, 0.8823], ["O", 0.776, 0.5402, 0.9444], ["Ti", 0.374, 0.0631, 0.7296], ["Ti", 0.7273, 0.2348, 0.6202], ["O", 0.0477, 0.3489, 0.875], ["O", 0.0051, 0.8601, 0.8665], ["O", 0.0488, 0.5619, 0.7738], ["O", 0.6147, 0.397, 0.8549], ["Ti", 0.6591, 0.6824, 0.5612], ["O", 0.2659, 0.0125, 0.938], ["O", 0.2428, 0.3969, 0.7338], ["Ti", 0.4368, 0.2925, 0.6414], ["O", 0.479, 0.8773, 0.8904], ["O", 0.4856, 0.7812, 0.5633], ["Al", 0.7406, 0.6393, 0.7272], ["O", 0.4742, 0.9808, 0.505], ["O", 0.6741, 0.2861, 0.777], ["Al", 0.1356, 0.9565, 0.7346], ["O", 0.6349, 0.1233, 0.9888], ["O", 0.5361, 0.5903, 0.8075], ["O", 0.8659, 0.2044, 0.7349], ["O", 0.7249, 0.7983, 0.5933], ["O", 0.1405, 0.7793, 0.6256], ["O", 0.3855, 0.6957, 0.6663], ["O", 0.0424, 0.5997, 0.8735], ["Ti", 0.2236, 0.3995, 0.8901], ["O", 0.8856, 0.7011, 0.7355]]}, "definitions": "The barrier for holes is the channel's valence edge less the insulator's, and that for electrons is the insulator's conduction edge less the channel's. By our own rule, the glass's valence edge passes over one filled level for every 20 anions, which in oxides usually puts it 0.2 to 0.7 eV under the highest, and with nitrogen can put it further. Its conduction edge passes over up to as many empty levels that are spread over fewer than ten atoms.", "notes_on_the_results": {"why_null": "Most of this design's stacks have no gap, so charge can cross their interfaces and pin the line-up. The mean barriers are left null, as are those of each stack with no gap."}, "run_times": ["r²SCAN and HSE06 on the channel's crystal in our DFT code (8 atoms): 120 s on 16 vCPUs (Intel Xeon).", "melt, quench and vibrations of the glass with PET-MAD, 6 runs (114 atoms): 1,011 to 3,259 s each on 4 vCPUs (AMD EPYC, Intel Xeon).", "r²SCAN relaxation of the glass in our DFT code, 6 runs (114 atoms): 155 to 1,145 s each on 16 vCPUs (AMD EPYC, Intel Xeon).", "levels of the glass in our DFT code, once with HSE06 and twice with dielectric-dependent PBE0, 6 runs (114 atoms): 428 to 789 s each on 16 vCPUs (AMD EPYC, Intel Xeon).", "melt and quench of the insulator on the channel with PET-MAD, 10 runs (218 atoms): 597 to 5,434 s each on 16 vCPUs (AMD EPYC, Intel Xeon).", "r²SCAN relaxation of the stack in our DFT code, 10 runs (218 atoms): 135 to 480 s each on 16 vCPUs (AMD EPYC, Intel Xeon)."]}